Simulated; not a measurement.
{"formula": "CaLaPtCu", "space_group": "Amm2", "property": "relaxed structure and formation energy", "method": {"name": "r²SCAN", "program": "our DFT code", "known_error": "On alloys and other crystals with few anions or none in our tests, it missed measured formation enthalpies by 0.05 eV per atom and volumes by 1.5% on average. Its competing phases and elements may have used any of our builds. Put on one zero, their energies agreed within 0.13 meV per atom in nine of ten, but about one magnetic run in fifty ended in another state."}, "notes": ["A learned potential took the relaxation's first steps, and DFT finished it. No distortion of lower symmetry was looked for, except any that an order of spins or orbitals brings, so the crystal may be unstable against one.", "The values with spin–orbit coupling rest on a further run, with no atom moved. All the others leave it out. In our tests on six compounds, our DFT code and VASP differed by 0.01 eV per atom on average in the coupling's effect on the formation energy.", "The hull is built from a list of measured and predicted phases of these elements, in the same method. Most of those were relaxed by a learned potential and then loosely by DFT, which in a few left the potential's cell as it was.", "In our tests the cohesive energies of 22 transition metals missed by 0.4 eV per atom on average, and a compound carries its elements' errors in proportion.", "The states at the Fermi level are averaged over about 0.1 eV.", "The formation energy is relative to fcc Ca, double hcp La, fcc Pt and fcc Cu.", "Our list of phases has no other structure of this formula, so none was compared."], "values": {"formation_energy_eV_per_atom": -0.686, "energy_above_hull_meV_per_atom": 18, "cohesive_energy_eV_per_atom": 4.58, "band_gap_eV": 0.0, "states_at_fermi_level_per_eV_per_atom": 0.69, "unenhanced_sommerfeld_coefficient_mJ_per_K2_per_mol_of_atoms": 1.62, "density_g_per_cm3": 7.49, "volume_Å3_per_atom": 24.27, "magnetic_order": "none", "formation_energy_with_spin_orbit_eV_per_atom": -0.669, "band_gap_with_spin_orbit_eV": 0.0, "states_at_fermi_level_with_spin_orbit_per_eV_per_atom": 0.69, "dimensions_of_bonding": 3, "is_polar": true, "nearest_neighbours_Å": {"Pt–Cu": 2.68, "La–Pt": 3.05, "Ca–Cu": 3.07}, "neighbours": {"Ca": "4 Cu at 3.07 Å, 3 Pt (2 at 3.13 and 1 at 3.14 Å) and 6 La (2 at 3.74 and 4 at 3.85 Å)", "La": "4 Pt at 3.05 Å, 3 Cu (2 at 3.05 and 1 at 3.24 Å) and 6 Ca (2 at 3.74 and 4 at 3.85 Å)", "Pt": "2 Cu at 2.68 Å (107° apart), 4 La at 3.05 Å and 3 Ca (2 at 3.13 and 1 at 3.14 Å)", "Cu": "2 Pt at 2.68 Å (107° apart), 3 La (2 at 3.05 and 1 at 3.24 Å) and 4 Ca at 3.07 Å"}, "lowest_mixture_of_other_formulas": [{"formula": "Ca7Pt3", "space_group": "Pnma", "share_of_atoms": 0.345, "formation_energy_eV_per_atom": -0.769, "structure_is_by_analogy": true}, {"formula": "LaCu2", "space_group": "P6/mmm", "share_of_atoms": 0.31, "formation_energy_eV_per_atom": -0.195, "structure_is_from": "the Materials Project"}, {"formula": "LaPt", "space_group": "Cmcm", "share_of_atoms": 0.293, "formation_energy_eV_per_atom": -1.273, "structure_is_from": "the Materials Project"}, {"formula": "CaCu5", "space_group": "P6/mmm", "share_of_atoms": 0.052, "formation_energy_eV_per_atom": -0.115, "structure_is_from": "the Materials Project"}], "energy_above_that_mixture_meV_per_atom": 18}, "structure": {"cell": {"a": 4.319, "b": 4.079, "c": 11.018}, "sites": [["Ca", "2a", 0, 0, 0], ["La", "2b", 0.5, 0, 0.2771], ["Pt", "2a", 0, 0, 0.715], ["Cu", "2b", 0.5, 0, 0.5708]], "relaxed_in": "r²SCAN", "before_relaxation": {"source": "a calculated one from the Alexandria database", "space_group": "Amm2", "cell": {"a": 4.335, "b": 4.089, "c": 11.116}, "sites": [["Ca", "2a", 0, 0, 0], ["La", "2b", 0.5, 0, 0.2767], ["Pt", "2a", 0, 0, 0.718], ["Cu", "2b", 0.5, 0, 0.57]]}}, "notes_on_the_results": {"notes": ["The relaxed crystal is itself among the listed phases, one from Alexandria.", "No lower state came from starting with parallel or opposed spins."]}, "run_times": {"relaxation_and_ground_state": ["The learned potential PET-MAD, first guess at the structure, which DFT may not use (4 atoms): 14 s on 4 vCPUs (AMD EPYC).", "Our DFT code, r²SCAN single point, 8 runs: from 7 s (4 atoms, 120 k-points, spin-polarised) to 34 s (8 atoms, 160 k-points, spin-polarised, light settings) on 4 vCPUs (AMD EPYC), summing to 2.2 min.", "Our DFT code, r²SCAN single point, 2 runs (8 atoms, 192 k-points, spin-polarised, light settings): 16 s each on 16 vCPUs (AMD EPYC).", "Our DFT code, r²SCAN relaxation (4 atoms, 420 k-points, 5 steps): 23 s on 4 vCPUs (AMD EPYC).", "Our DFT code, r²SCAN relaxation (4 atoms, 2,160 k-points, 5 steps): 24 s on 16 vCPUs (AMD EPYC).", "Our DFT code, r²SCAN single point with band energies (4 atoms, 480 k-points, bands at 358 k-points): 23 s on 4 vCPUs (AMD EPYC).", "Our DFT code, r²SCAN single point with density of states (4 atoms, 1,755 k-points): 39 s on 4 vCPUs (AMD EPYC).", "Our DFT code, r²SCAN+SOC single point with density of states (4 atoms, 1,755 k-points): 30 s on 16 vCPUs (AMD EPYC).", "Together these used 38 vCPU-minutes."]}}